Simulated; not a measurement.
{"series": "Ions by the loss of F from SiF2X2, in the gas", "what_changes": "the ligand X", "about": "These values are gathered from the members' own records, and the series may have further members that aren't given here. A pair of members is compared in the methods that have both. The methods disagree on it if two put it in opposite orders, each by more than any stated margin, and it's otherwise too close to tell if one is within that margin. Signs are counted likewise. A percentage is null where the mean size is within the margin. Agreement between methods doesn't show that they're right.", "quantities": [{"quantity": "the threshold at 0 K of dissociative attachment, with the electron on what is lost, in eV", "methods_and_checks": ["A threshold is the least energy that an electron has to bring for the parts at rest, with no barrier or resonance calculated, and a negative one means that the step gives out energy. Single points in PySCF, in a triple-zeta basis with diffuse functions (quadruple zeta for CCSD(T)), on ωB97X-D3(BJ) structures, with a shared spin–orbit shift and, unless the value is vertical, zero-point energy. A member may never have been made. Each ion has the lowest form that any start reached. Other isomers weren't searched for, and may lie lower. Thresholds of attachment aren't checked against measurements."], "members": [{"member": "e⁻ + SiH2F2 → SiH2F + F⁻ (X = H)", "ωB97M-V": 3.48, "PBE0-D3(BJ)": 3.32, "r²SCAN-D4": 3.36, "B2GP-PLYP-D3(BJ)": 3.41, "CCSD(T)": 3.51}, {"member": "e⁻ + SiMe2F2 → SiMe2F + F⁻ (X = Me)", "ωB97M-V": 3.72, "PBE0-D3(BJ)": 3.53, "r²SCAN-D4": 3.57, "B2GP-PLYP-D3(BJ)": 3.6, "CCSD(T)": 3.71}, {"member": "e⁻ + SiF2Cl2 → SiFCl2 + F⁻ (X = Cl)", "ωB97M-V": 3.44, "PBE0-D3(BJ)": 3.26, "r²SCAN-D4": 3.3, "B2GP-PLYP-D3(BJ)": 3.33, "CCSD(T)": 3.49}, {"member": "e⁻ + SiF2Br2 → SiFBr2 + F⁻ (X = Br)", "ωB97M-V": 3.3, "PBE0-D3(BJ)": 3.12, "r²SCAN-D4": 3.16, "B2GP-PLYP-D3(BJ)": 3.19, "CCSD(T)": 3.34}, {"member": "e⁻ + SiF2I2 → SiFI2 + F⁻ (X = I)", "ωB97M-V": 3.14, "PBE0-D3(BJ)": 2.95, "r²SCAN-D4": 2.99, "B2GP-PLYP-D3(BJ)": 3.01, "CCSD(T)": 3.15}, {"member": "e⁻ + SiF2(NH2)2 → SiF(NH2)2 + F⁻ (X = NH2, amido)", "ωB97M-V": 3.77, "PBE0-D3(BJ)": 3.58, "r²SCAN-D4": 3.6, "B2GP-PLYP-D3(BJ)": 3.66, "CCSD(T)": 3.78}, {"member": "e⁻ + SiF2(OH)2 → SiF(OH)2 + F⁻ (X = OH, hydroxo)", "ωB97M-V": 3.73, "PBE0-D3(BJ)": 3.55, "r²SCAN-D4": 3.57, "B2GP-PLYP-D3(BJ)": 3.63, "CCSD(T)": 3.76}], "agreement": {"margin": 0.05, "all methods": {"on_each_member's_sign": {"agree": 7, "disagree": 0}, "on_each_pair's_order": {"agree": 17, "disagree": 0, "too_close_to_tell": 4}}, "PBE0-D3(BJ) against ωB97M-V": {"on_each_member's_sign": {"agree": 7, "disagree": 0}, "on_each_pair's_order": {"agree": 17, "disagree": 0, "too_close_to_tell": 4}, "mean_difference": -0.181, "mean_absolute_difference_as_percent_of_the_mean_size": 5.2, "mean_absolute_difference_in_changes_between_members_as_percent_of_their_mean_size": 4.0}, "r²SCAN-D4 against ωB97M-V": {"on_each_member's_sign": {"agree": 7, "disagree": 0}, "on_each_pair's_order": {"agree": 17, "disagree": 0, "too_close_to_tell": 4}, "mean_difference": -0.147, "mean_absolute_difference_as_percent_of_the_mean_size": 4.2, "mean_absolute_difference_in_changes_between_members_as_percent_of_their_mean_size": 6.6}, "B2GP-PLYP-D3(BJ) against ωB97M-V": {"on_each_member's_sign": {"agree": 7, "disagree": 0}, "on_each_pair's_order": {"agree": 17, "disagree": 0, "too_close_to_tell": 4}, "mean_difference": -0.107, "mean_absolute_difference_as_percent_of_the_mean_size": 3.1, "mean_absolute_difference_in_changes_between_members_as_percent_of_their_mean_size": 7.3}, "CCSD(T) against ωB97M-V": {"on_each_member's_sign": {"agree": 7, "disagree": 0}, "on_each_pair's_order": {"agree": 17, "disagree": 0, "too_close_to_tell": 4}, "mean_difference": 0.0229, "mean_absolute_difference_as_percent_of_the_mean_size": 0.7, "mean_absolute_difference_in_changes_between_members_as_percent_of_their_mean_size": 8.6}}}, {"quantity": "the threshold at 0 K of dissociative ionisation, in eV", "methods_and_checks": ["A threshold is the least energy that an electron has to bring for the parts at rest, with no barrier or resonance calculated, and a negative one means that the step gives out energy. Single points in PySCF, in a triple-zeta basis with diffuse functions (quadruple zeta for CCSD(T)), on ωB97X-D3(BJ) structures, with a shared spin–orbit shift and, unless the value is vertical, zero-point energy. A member may never have been made. Each ion has the lowest form that any start reached. Other isomers weren't searched for, and may lie lower. The check that follows covers only the members that are marked as within it. On 16 measured thresholds of dissociative ionisation (of halomethanes, three hydrides and three carbonyls), ωB97M-V is off by a mean of 0.25 eV (2.1%), which passes the limit of 3% that was set beforehand, as do its trends."], "members": [{"member": "e⁻ + SiH2F2 → SiH2F⁺ + F + 2 e⁻ (X = H)", "ωB97M-V": 14.77, "PBE0-D3(BJ)": 14.74, "r²SCAN-D4": 14.91, "B2GP-PLYP-D3(BJ)": 14.79, "CCSD(T)": 14.9}, {"member": "e⁻ + SiMe2F2 → SiMe2F⁺ + F + 2 e⁻ (X = Me)", "ωB97M-V": 13.65, "PBE0-D3(BJ)": 13.55, "r²SCAN-D4": 13.7, "B2GP-PLYP-D3(BJ)": 13.67, "CCSD(T)": 13.83}, {"member": "e⁻ + SiF2Cl2 → SiFCl2⁺ + F + 2 e⁻ (X = Cl)", "ωB97M-V": 14.82, "PBE0-D3(BJ)": 14.74, "r²SCAN-D4": 14.86, "B2GP-PLYP-D3(BJ)": 14.82, "CCSD(T)": 14.95}, {"member": "e⁻ + SiF2Br2 → SiFBr2⁺ + F + 2 e⁻ (X = Br)", "ωB97M-V": 14.47, "PBE0-D3(BJ)": 14.35, "r²SCAN-D4": 14.48, "B2GP-PLYP-D3(BJ)": 14.43, "CCSD(T)": 14.57}, {"member": "e⁻ + SiF2I2 → SiFI2⁺ + F + 2 e⁻ (X = I)", "ωB97M-V": 13.99, "PBE0-D3(BJ)": 13.82, "r²SCAN-D4": 13.94, "B2GP-PLYP-D3(BJ)": 13.87, "CCSD(T)": 14.01}, {"member": "e⁻ + SiF2(NH2)2 → SiF(NH2)2⁺ + F + 2 e⁻ (X = NH2, amido)", "ωB97M-V": 13.32, "PBE0-D3(BJ)": 13.21, "r²SCAN-D4": 13.34, "B2GP-PLYP-D3(BJ)": 13.31, "CCSD(T)": 13.45}, {"member": "e⁻ + SiF2(OH)2 → SiF(OH)2⁺ + F + 2 e⁻ (X = OH, hydroxo)", "ωB97M-V": 14.38, "PBE0-D3(BJ)": 14.31, "r²SCAN-D4": 14.42, "B2GP-PLYP-D3(BJ)": 14.38, "CCSD(T)": 14.52}], "agreement": {"margin": 0.05, "all methods": {"on_each_member's_sign": {"agree": 7, "disagree": 0}, "on_each_pair's_order": {"agree": 19, "disagree": 0, "too_close_to_tell": 2}}, "PBE0-D3(BJ) against ωB97M-V": {"on_each_member's_sign": {"agree": 7, "disagree": 0}, "on_each_pair's_order": {"agree": 19, "disagree": 0, "too_close_to_tell": 2}, "mean_difference": -0.0971, "mean_absolute_difference_as_percent_of_the_mean_size": 0.7, "mean_absolute_difference_in_changes_between_members_as_percent_of_their_mean_size": 7.6}, "r²SCAN-D4 against ωB97M-V": {"on_each_member's_sign": {"agree": 7, "disagree": 0}, "on_each_pair's_order": {"agree": 20, "disagree": 0, "too_close_to_tell": 1}, "mean_difference": 0.0357, "mean_absolute_difference_as_percent_of_the_mean_size": 0.4, "mean_absolute_difference_in_changes_between_members_as_percent_of_their_mean_size": 9.3}, "B2GP-PLYP-D3(BJ) against ωB97M-V": {"on_each_member's_sign": {"agree": 7, "disagree": 0}, "on_each_pair's_order": {"agree": 19, "disagree": 0, "too_close_to_tell": 2}, "mean_difference": -0.0186, "mean_absolute_difference_as_percent_of_the_mean_size": 0.2, "mean_absolute_difference_in_changes_between_members_as_percent_of_their_mean_size": 7.6}, "CCSD(T) against ωB97M-V": {"on_each_member's_sign": {"agree": 7, "disagree": 0}, "on_each_pair's_order": {"agree": 19, "disagree": 0, "too_close_to_tell": 2}, "mean_difference": 0.119, "mean_absolute_difference_as_percent_of_the_mean_size": 0.8, "mean_absolute_difference_in_changes_between_members_as_percent_of_their_mean_size": 7.8}}}, {"quantity": "the threshold at 0 K of dissociative attachment, with the electron on what remains, in eV", "methods_and_checks": ["A threshold is the least energy that an electron has to bring for the parts at rest, with no barrier or resonance calculated, and a negative one means that the step gives out energy. Single points in PySCF, in a triple-zeta basis with diffuse functions (quadruple zeta for CCSD(T)), on ωB97X-D3(BJ) structures, with a shared spin–orbit shift and, unless the value is vertical, zero-point energy. A member may never have been made. Each ion has the lowest form that any start reached. Other isomers weren't searched for, and may lie lower. Thresholds of attachment aren't checked against measurements."], "members": [{"member": "e⁻ + SiH2F2 → SiH2F⁻ + F (X = H)", "ωB97M-V": 5.27, "PBE0-D3(BJ)": 5.16, "r²SCAN-D4": 5.33, "B2GP-PLYP-D3(BJ)": 5.43, "CCSD(T)": 5.4}, {"member": "e⁻ + SiMe2F2 → SiMe2F⁻ + F (X = Me)", "ωB97M-V": 5.82, "PBE0-D3(BJ)": 5.74, "r²SCAN-D4": 5.91, "B2GP-PLYP-D3(BJ)": 5.9, "CCSD(T)": 5.87}, {"member": "e⁻ + SiF2Cl2 → SiFCl2⁻ + F (X = Cl)", "ωB97M-V": 3.86, "PBE0-D3(BJ)": 3.8, "r²SCAN-D4": 4.02, "B2GP-PLYP-D3(BJ)": 3.97, "CCSD(T)": 4.04}, {"member": "e⁻ + SiF2Br2 → SiFBr2⁻ + F (X = Br)", "ωB97M-V": 3.56, "PBE0-D3(BJ)": 3.49, "r²SCAN-D4": 3.69, "B2GP-PLYP-D3(BJ)": 3.64, "CCSD(T)": 3.71}, {"member": "e⁻ + SiF2I2 → SiFI2⁻ + F (X = I)", "ωB97M-V": 3.24, "PBE0-D3(BJ)": 3.18, "r²SCAN-D4": 3.37, "B2GP-PLYP-D3(BJ)": 3.34, "CCSD(T)": 3.38}, {"member": "e⁻ + SiF2(NH2)2 → SiF(NH2)2⁻ + F (X = NH2, amido)", "ωB97M-V": 5.87, "PBE0-D3(BJ)": 5.81, "r²SCAN-D4": 5.99, "B2GP-PLYP-D3(BJ)": 5.98, "CCSD(T)": 5.97}, {"member": "e⁻ + SiF2(OH)2 → SiF(OH)2⁻ + F (X = OH, hydroxo)", "ωB97M-V": 5.28, "PBE0-D3(BJ)": 5.25, "r²SCAN-D4": 5.45, "B2GP-PLYP-D3(BJ)": 5.42, "CCSD(T)": 5.45}], "agreement": {"margin": 0.05, "all methods": {"on_each_member's_sign": {"agree": 7, "disagree": 0}, "on_each_pair's_order": {"agree": 19, "disagree": 0, "too_close_to_tell": 2}}, "PBE0-D3(BJ) against ωB97M-V": {"on_each_member's_sign": {"agree": 7, "disagree": 0}, "on_each_pair's_order": {"agree": 19, "disagree": 0, "too_close_to_tell": 2}, "mean_difference": -0.0671, "mean_absolute_difference_as_percent_of_the_mean_size": 1.4, "mean_absolute_difference_in_changes_between_members_as_percent_of_their_mean_size": 2.1}, "r²SCAN-D4 against ωB97M-V": {"on_each_member's_sign": {"agree": 7, "disagree": 0}, "on_each_pair's_order": {"agree": 19, "disagree": 0, "too_close_to_tell": 2}, "mean_difference": 0.123, "mean_absolute_difference_as_percent_of_the_mean_size": 2.6, "mean_absolute_difference_in_changes_between_members_as_percent_of_their_mean_size": 3.5}, "B2GP-PLYP-D3(BJ) against ωB97M-V": {"on_each_member's_sign": {"agree": 7, "disagree": 0}, "on_each_pair's_order": {"agree": 19, "disagree": 0, "too_close_to_tell": 2}, "mean_difference": 0.111, "mean_absolute_difference_as_percent_of_the_mean_size": 2.4, "mean_absolute_difference_in_changes_between_members_as_percent_of_their_mean_size": 2.7}, "CCSD(T) against ωB97M-V": {"on_each_member's_sign": {"agree": 7, "disagree": 0}, "on_each_pair's_order": {"agree": 19, "disagree": 0, "too_close_to_tell": 2}, "mean_difference": 0.131, "mean_absolute_difference_as_percent_of_the_mean_size": 2.8, "mean_absolute_difference_in_changes_between_members_as_percent_of_their_mean_size": 4.0}}}]}